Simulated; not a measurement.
{"material": "amorphous CaO on monolayer WSe₂", "family": "amorphous insulators on monolayer channels", "design": {"channel": "WSe2", "host": "Ca", "guest": null, "share": 0.5, "nitrogen": 0}, "what": "one periodic stack of partly crystallised CaO and monolayer WSe₂, with two interfaces", "formula": "Ca66W12H8O70Se24", "method": "A stack is periodic, with one perfect trigonal prismatic sheet of 12 formula units between the two faces of a film of the insulator. The film was melted and quenched alone by the learned potential PET-MAD, with every mass set to 25 u, and four hydrogens on each face, which extra anions balance (two H₂O in an oxide). Restraints kept it within 21 Å, the anions apart, and each hydrogen on an anion near its face. That potential, with D3's dispersion, laid the sheet on the film and set the stack's height. Then r²SCAN+rVV10 relaxed its atoms for up to about eight steps at Γ, and r²SCAN at one other k-point lined up the sheet and the film's middle by the potentials at their atoms. The insulator's edges are medians over 6 cells of the glass alone, which PET-MAD quenched and r²SCAN relaxed. They are from PBE0 with 1/ε∞ of exact exchange, in one snapshot of PET-MAD's zero-point and 300 K vibrations. The sheet is cut from the 2H crystal, as r²SCAN+rVV10 relaxes that. Its edges are the free sheet's in HSE06, each moved as spin–orbit coupling moves r²SCAN's. The code is our DFT code, but for the crystal, the spin–orbit shifts and the glass's ε∞, which are VASP's.", "check_against_measurements": {"summary": "This method failed its check, against 20 barriers for holes by photoemission on MoS₂ and WS₂ of one or more layers. A change of insulator was 1.31 eV off (root mean square), where 0.5 was allowed and predicting no change gives 1.28. The values were 1.0 eV off, and the worst, one each of TiO₂ and ZnO, 2.5 eV. Three changes of channel on silica were 0.95 eV off, against 0.57. Six conduction edges by internal photoemission were from 0.4 eV too low to 1.4 eV too high. These figures are from before hydrogen was tethered to the anions in the melt. The channel's gap, which the barrier for electrons subtracts, is unchecked, as are the density, the permittivity and the bonds.", "properties": {}}, "caveats": ["The barriers rest on the dipoles of the film's faces, which the potential and the assumed amount of hydrogen set, and the standard errors leave that out. The potential feels no long-range field, and nothing keeps a film unpolarised. So a stack's barriers are for the film's middle, between faces whose own can differ by 2 eV. An insulator that is grown on a sheet may meet it quite differently, and its screening of the sheet's gap isn't included.", "A stack has a gap if r²SCAN gives it over 0.3 eV at its one k-point. The others are averaged in, and the mean is unsound if they are the majority.", "By our own rule, a cell is partly crystallised if its cations' strongest Bragg peak is over half a perfect crystal's. Glassy ones have 0.15 to 0.4 of it, and some lie between.", "The hybrid's gaps of these glasses can miss those of real films by about 2 eV either way. Silica's is 9.9 eV against a measured 8.9 (Afanas'ev and Stesmans, 2000).", "The quick quench leaves defects in some films, such as molecules of water, or silicon with under four anions."], "caution": "Some of these results are doubtful; see the notes after them.", "this_stack": {"electron_barrier_ev": 2.345, "hole_barrier_ev": 0.66, "r2scan_gap_at_one_k_point_ev": 1.23}, "mean_of_all_stacks": {"electron_barrier_ev": 2.471, "hole_barrier_ev": 0.534, "percent_with_a_gap": 81.25}, "partly_crystallised": true, "strongest_bragg_peak_of_the_cations": 0.859, "closest_pair_across_without_hydrogen": {"atoms": "Se–O", "angstrom": 3.0}, "hydrogens_on_no_anion": 0, "oxygens_with_two_or_more_hydrogens": 0, "quench_ps": 15.3, "structure_from_learned_potential": {"lattice_angstrom": [[11.424, 0.0, 0.0], [-5.712, 9.894, 0.0], [0.0, 0.0, 26.127]], "sites_fractional": [["W", 0.1571, 0.6646, 0.0551], ["Se", 0.8255, 0.3317, 0.9908], ["Se", 0.8223, 0.3301, 0.1179], ["W", 0.323, 0.9955, 0.0548], ["Se", 0.9911, 0.6653, 0.9913], ["Se", 0.9899, 0.6634, 0.1189], ["W", 0.1547, 0.1625, 0.0569], ["Se", 0.8241, 0.832, 0.9916], ["Se", 0.8235, 0.8309, 0.1192], ["W", 0.3229, 0.4978, 0.0565], ["Se", 0.9885, 0.164, 0.9936], ["Se", 0.9886, 0.1636, 0.1206], ["W", 0.4895, 0.831, 0.0548], ["Se", 0.1562, 0.496, 0.9928], ["Se", 0.1558, 0.498, 0.1197], ["W", 0.4919, 0.3335, 0.0549], ["Se", 0.1563, 0.9973, 0.9927], ["Se", 0.1572, 0.9958, 0.1194], ["W", 0.6577, 0.6649, 0.0552], ["Se", 0.3204, 0.3292, 0.9939], ["Se", 0.3242, 0.3303, 0.1193], ["W", 0.8225, 0.9975, 0.0558], ["Se", 0.4892, 0.6625, 0.9918], ["Se", 0.4912, 0.6659, 0.1186], ["W", 0.6576, 0.1643, 0.0535], ["Se", 0.3234, 0.8298, 0.9907], ["Se", 0.3234, 0.83, 0.1187], ["W", 0.8241, 0.4982, 0.0546], ["Se", 0.4891, 0.1646, 0.9907], ["Se", 0.4909, 0.1654, 0.1163], ["W", 0.9899, 0.8305, 0.0556], ["Se", 0.658, 0.4993, 0.9913], ["Se", 0.6581, 0.4985, 0.1186], ["W", 0.9897, 0.3304, 0.0561], ["Se", 0.6567, 0.9959, 0.9905], ["Se", 0.6553, 0.9986, 0.1182], ["O", 0.9148, 0.7431, 0.565], ["O", 0.6342, 0.6326, 0.473], ["Ca", 0.1375, 0.6295, 0.3026], ["Ca", 0.0111, 0.9801, 0.5643], ["Ca", 0.2485, 0.0683, 0.2928], ["O", 0.4205, 0.7492, 0.6529], ["O", 0.7081, 0.8613, 0.7373], ["O", 0.5473, 0.1879, 0.2971], ["O", 0.8009, 0.2987, 0.5665], ["Ca", 0.1431, 0.4172, 0.7549], ["O", 0.6161, 0.9479, 0.2481], ["O", 0.8589, 0.5186, 0.6538], ["O", 0.1301, 0.628, 0.3924], ["Ca", 0.2237, 0.8624, 0.3913], ["Ca", 0.3976, 0.533, 0.4749], ["O", 0.9998, 0.979, 0.3022], ["Ca", 0.0234, 0.9879, 0.3905], ["O", 0.2412, 0.317, 0.8103], ["O", 0.8159, 0.1219, 0.299], ["Ca", 0.5903, 0.144, 0.2201], ["Ca", 0.2311, 0.8667, 0.5668], ["Ca", 0.3431, 0.3063, 0.386], ["O", 0.7846, 0.296, 0.7433], ["Ca", 0.3445, 0.3131, 0.5658], ["O", 0.1374, 0.633, 0.5681], ["O", 0.9681, 0.9673, 0.4777], ["O", 0.3468, 0.5114, 0.3875], ["Ca", 0.959, 0.755, 0.6521], ["Ca", 0.0436, 0.1957, 0.2998], ["Ca", 0.7695, 0.0871, 0.7389], ["Ca", 0.2263, 0.8626, 0.7489], ["O", 0.4117, 0.7419, 0.4746], ["O", 0.9975, 0.1784, 0.7376], ["O", 0.966, 0.9579, 0.8222], ["Ca", 0.6175, 0.4225, 0.4727], ["O", 0.0744, 0.4088, 0.4799], ["Ca", 0.8225, 0.3067, 0.834], ["Ca", 0.4052, 0.5392, 0.653], ["O", 0.1871, 0.8533, 0.4797], ["Ca", 0.176, 0.6448, 0.4785], ["O", 0.4711, 0.4925, 0.2357], ["Ca", 0.7313, 0.8689, 0.4734], ["O", 0.3638, 0.0204, 0.225], ["Ca", 0.221, 0.3808, 0.8881], ["O", 0.5067, 0.789, 0.8284], ["O", 0.2983, 0.6025, 0.8773], ["Ca", 0.2921, 0.0913, 0.4776], ["O", 0.0177, 0.1846, 0.3917], ["Ca", 0.2801, 0.0875, 0.6559], ["O", 0.6407, 0.6324, 0.6499], ["O", 0.1445, 0.6247, 0.7492], ["O", 0.3593, 0.5227, 0.5642], ["O", 0.4577, 0.9537, 0.3846], ["Ca", 0.5608, 0.1984, 0.3809], ["O", 0.5801, 0.4094, 0.5641], ["Ca", 0.5011, 0.9792, 0.6531], ["O", 0.023, 0.1889, 0.5662], ["O", 0.1283, 0.1557, 0.896], ["Ca", 0.1824, 0.6436, 0.6583], ["O", 0.7346, 0.0734, 0.6507], ["O", 0.6882, 0.8608, 0.3853], ["Ca", 0.6246, 0.4233, 0.6531], ["O", 0.7563, 0.0834, 0.8283], ["Ca", 0.9326, 0.7491, 0.8287], ["Ca", 0.3489, 0.3161, 0.7421], ["O", 0.2539, 0.0761, 0.3904], ["O", 0.2437, 0.0763, 0.7451], ["Ca", 0.785, 0.0891, 0.5639], ["O", 0.1869, 0.8451, 0.3064], ["Ca", 0.993, 0.9719, 0.737], ["O", 0.2478, 0.0778, 0.5666], ["Ca", 0.4697, 0.7698, 0.7417], ["O", 0.9122, 0.7508, 0.3895], ["O", 0.3014, 0.3017, 0.6545], ["Ca", 0.8937, 0.5383, 0.3902], ["O", 0.7429, 0.0772, 0.4762], ["O", 0.5836, 0.4145, 0.7466], ["Ca", 0.8365, 0.3117, 0.4772], ["Ca", 0.6482, 0.4527, 0.8335], ["Ca", 0.686, 0.6502, 0.7372], ["O", 0.6905, 0.6592, 0.8246], ["Ca", 0.9512, 0.7569, 0.4771], ["Ca", 0.5567, 0.2037, 0.7432], ["O", 0.7261, 0.3669, 0.2265], ["O", 0.2686, 0.2693, 0.3049], ["Ca", 0.1204, 0.6148, 0.8409], ["Ca", 0.6192, 0.4385, 0.2857], ["O", 0.6976, 0.6869, 0.2921], ["O", 0.4595, 0.4185, 0.8832], ["Ca", 0.8478, 0.3114, 0.6552], ["O", 0.5165, 0.1884, 0.6551], ["O", 0.3945, 0.5442, 0.7402], ["O", 0.9704, 0.9644, 0.6503], ["O", 0.8515, 0.5209, 0.4787], ["Ca", 0.1224, 0.4247, 0.5672], ["O", 0.0847, 0.413, 0.6561], ["Ca", 0.7877, 0.1004, 0.3877], ["Ca", 0.4547, 0.7578, 0.5635], ["Ca", 0.3135, 0.4789, 0.2987], ["Ca", 0.0659, 0.2045, 0.6545], ["O", 0.1978, 0.8545, 0.6566], ["Ca", 0.8464, 0.3328, 0.2979], ["O", 0.3828, 0.7053, 0.2942], ["Ca", 0.5249, 0.9847, 0.8352], ["Ca", 0.5647, 0.2007, 0.5645], ["O", 0.8038, 0.3059, 0.3886], ["Ca", 0.7318, 0.8712, 0.8289], ["O", 0.1693, 0.8453, 0.8327], ["O", 0.586, 0.4181, 0.3801], ["Ca", 0.9077, 0.5308, 0.7419], ["Ca", 0.5078, 0.977, 0.4732], ["O", 0.4777, 0.9751, 0.7476], ["O", 0.3041, 0.2985, 0.4773], ["O", 0.69, 0.8532, 0.562], ["Ca", 0.9451, 0.7591, 0.2999], ["Ca", 0.4461, 0.7462, 0.3837], ["Ca", 0.4254, 0.9264, 0.295], ["O", 0.0416, 0.3842, 0.8388], ["O", 0.9229, 0.7402, 0.7389], ["Ca", 0.8994, 0.5329, 0.5655], ["O", 0.0869, 0.4119, 0.3031], ["Ca", 0.6782, 0.6521, 0.3824], ["Ca", 1.0, 0.1692, 0.8262], ["Ca", 0.1991, 0.061, 0.8342], ["Ca", 0.776, 0.9083, 0.3046], ["O", 0.4673, 0.9662, 0.5637], ["O", 0.8754, 0.5269, 0.8304], ["Ca", 0.1083, 0.417, 0.3918], ["Ca", 0.7315, 0.8686, 0.6497], ["Ca", 0.6775, 0.6444, 0.5621], ["O", 0.9049, 0.5502, 0.3048], ["Ca", 0.0654, 0.2023, 0.4782], ["O", 0.5638, 0.2116, 0.8402], ["O", 0.5276, 0.1896, 0.4749], ["Ca", 0.5446, 0.716, 0.2399], ["Ca", 0.4521, 0.5691, 0.8257], ["H", 0.3051, 0.9548, 0.2004], ["H", 0.6977, 0.0281, 0.2661], ["H", 0.793, 0.4379, 0.2057], ["H", 0.4142, 0.4195, 0.2132], ["H", 0.377, 0.692, 0.8698], ["H", 0.0718, 0.0892, 0.9206], ["H", 0.5032, 0.4555, 0.9155], ["H", 0.5163, 0.2174, 0.8698]]}, "structure_after_r2scan": {"lattice_angstrom": [[11.424, 0.0, 0.0], [-5.712, 9.894, 0.0], [0.0, 0.0, 26.127]], "sites_fractional": [["W", 0.1337, 0.6553, 0.0553], ["Se", 0.802, 0.3233, 0.9913], ["Se", 0.7999, 0.3212, 0.1194], ["W", 0.2997, 0.988, 0.0555], ["Se", 0.9668, 0.6563, 0.9919], ["Se", 0.9677, 0.6549, 0.1201], ["W", 0.132, 0.1538, 0.0569], ["Se", 0.8007, 0.8227, 0.9924], ["Se", 0.8002, 0.8228, 0.1205], ["W", 0.3002, 0.4895, 0.0564], ["Se", 0.9663, 0.1549, 0.9928], ["Se", 0.9657, 0.1549, 0.1209], ["W", 0.4663, 0.8224, 0.0548], ["Se", 0.133, 0.4874, 0.9921], ["Se", 0.1333, 0.4893, 0.1201], ["W", 0.4687, 0.3248, 0.0557], ["Se", 0.1326, 0.9884, 0.9925], ["Se", 0.1345, 0.9879, 0.1207], ["W", 0.6341, 0.6558, 0.0564], ["Se", 0.2984, 0.3204, 0.9936], ["Se", 0.3005, 0.3222, 0.1201], ["W", 0.7995, 0.9892, 0.0563], ["Se", 0.4673, 0.6545, 0.9917], ["Se", 0.4671, 0.6576, 0.1196], ["W", 0.634, 0.1561, 0.0545], ["Se", 0.2996, 0.822, 0.9908], ["Se", 0.3, 0.8212, 0.119], ["W", 0.8009, 0.4889, 0.056], ["Se", 0.4661, 0.1565, 0.9912], ["Se", 0.4671, 0.1569, 0.1181], ["W", 0.9673, 0.8221, 0.0566], ["Se", 0.6361, 0.4909, 0.9924], ["Se", 0.6348, 0.4894, 0.1205], ["W", 0.9667, 0.3215, 0.0563], ["Se", 0.6341, 0.9888, 0.9909], ["Se", 0.6316, 0.9891, 0.1189], ["O", 0.9213, 0.7451, 0.5644], ["O", 0.6442, 0.6357, 0.472], ["Ca", 0.1534, 0.6351, 0.3024], ["Ca", 0.0172, 0.9819, 0.5641], ["Ca", 0.2681, 0.0736, 0.2945], ["O", 0.4254, 0.751, 0.6529], ["O", 0.7101, 0.8626, 0.7376], ["O", 0.5166, 0.1732, 0.2979], ["O", 0.8083, 0.3018, 0.5657], ["Ca", 0.1467, 0.42, 0.7521], ["O", 0.626, 0.9585, 0.2458], ["O", 0.8668, 0.522, 0.6535], ["O", 0.1404, 0.6311, 0.3918], ["Ca", 0.233, 0.8647, 0.3915], ["Ca", 0.4078, 0.5366, 0.4755], ["O", 0.0124, 0.9829, 0.3017], ["Ca", 0.0304, 0.9871, 0.3903], ["O", 0.2429, 0.3108, 0.811], ["O", 0.833, 0.128, 0.2979], ["Ca", 0.5874, 0.1469, 0.2232], ["Ca", 0.2375, 0.8692, 0.5664], ["Ca", 0.3465, 0.307, 0.3882], ["O", 0.7911, 0.2994, 0.7429], ["Ca", 0.3523, 0.316, 0.5659], ["O", 0.1446, 0.6352, 0.5677], ["O", 0.976, 0.9691, 0.477], ["O", 0.357, 0.5153, 0.3878], ["Ca", 0.9644, 0.7578, 0.6518], ["Ca", 0.0623, 0.2004, 0.3009], ["Ca", 0.7732, 0.0892, 0.7376], ["Ca", 0.2319, 0.8671, 0.7483], ["O", 0.4223, 0.7453, 0.4747], ["O", 0.0011, 0.1796, 0.7369], ["O", 0.9691, 0.9614, 0.8234], ["Ca", 0.6263, 0.4257, 0.4725], ["O", 0.0828, 0.4111, 0.4795], ["Ca", 0.827, 0.3099, 0.832], ["Ca", 0.4107, 0.5416, 0.653], ["O", 0.1944, 0.8548, 0.4791], ["Ca", 0.1851, 0.6481, 0.4785], ["O", 0.4644, 0.5001, 0.2291], ["Ca", 0.74, 0.8718, 0.4733], ["O", 0.3653, 0.007, 0.2201], ["Ca", 0.2187, 0.3765, 0.8864], ["O", 0.505, 0.7893, 0.8288], ["O", 0.3001, 0.6013, 0.883], ["Ca", 0.2989, 0.0928, 0.4779], ["O", 0.0367, 0.1911, 0.3903], ["Ca", 0.2864, 0.0903, 0.6554], ["O", 0.6466, 0.6351, 0.65], ["O", 0.1499, 0.628, 0.7494], ["O", 0.3674, 0.5256, 0.5643], ["O", 0.4678, 0.956, 0.3849], ["Ca", 0.5663, 0.1979, 0.3821], ["O", 0.5886, 0.4128, 0.5636], ["Ca", 0.5071, 0.9819, 0.6524], ["O", 0.0296, 0.191, 0.566], ["O", 0.1177, 0.151, 0.8997], ["Ca", 0.1877, 0.647, 0.6575], ["O", 0.7409, 0.0763, 0.6502], ["O", 0.7041, 0.8667, 0.3845], ["Ca", 0.6316, 0.4269, 0.6524], ["O", 0.7594, 0.0858, 0.8274], ["Ca", 0.9373, 0.7523, 0.828], ["Ca", 0.3539, 0.3186, 0.7419], ["O", 0.2607, 0.0774, 0.3902], ["O", 0.247, 0.0782, 0.7453], ["Ca", 0.7926, 0.0927, 0.5635], ["O", 0.2003, 0.8494, 0.3057], ["Ca", 0.9982, 0.9745, 0.7368], ["O", 0.2541, 0.0798, 0.5664], ["Ca", 0.472, 0.7708, 0.741], ["O", 0.9209, 0.7504, 0.3871], ["O", 0.3076, 0.3039, 0.6546], ["Ca", 0.9056, 0.5418, 0.388], ["O", 0.7538, 0.0815, 0.4751], ["O", 0.5887, 0.4171, 0.7467], ["Ca", 0.8454, 0.3155, 0.4766], ["Ca", 0.6515, 0.4545, 0.8327], ["Ca", 0.6902, 0.6524, 0.737], ["O", 0.6904, 0.66, 0.825], ["Ca", 0.9577, 0.758, 0.4764], ["Ca", 0.5631, 0.2071, 0.7419], ["O", 0.7198, 0.3673, 0.2328], ["O", 0.3032, 0.2846, 0.3024], ["Ca", 0.1279, 0.619, 0.8398], ["Ca", 0.5696, 0.4046, 0.2877], ["O", 0.698, 0.6901, 0.2911], ["O", 0.4582, 0.4167, 0.8845], ["Ca", 0.8549, 0.3151, 0.6544], ["O", 0.5231, 0.1916, 0.6547], ["O", 0.3958, 0.5441, 0.7411], ["O", 0.9757, 0.9663, 0.6503], ["O", 0.8606, 0.5233, 0.4768], ["Ca", 0.1304, 0.4276, 0.5668], ["O", 0.0928, 0.4158, 0.6567], ["Ca", 0.8029, 0.1054, 0.3874], ["Ca", 0.4621, 0.7608, 0.5636], ["Ca", 0.3259, 0.4884, 0.3001], ["Ca", 0.0717, 0.206, 0.6536], ["O", 0.203, 0.857, 0.6566], ["Ca", 0.8672, 0.3399, 0.2977], ["O", 0.3963, 0.7121, 0.2952], ["Ca", 0.5277, 0.9883, 0.8327], ["Ca", 0.5723, 0.2041, 0.5642], ["O", 0.812, 0.3079, 0.386], ["Ca", 0.7326, 0.8726, 0.8273], ["O", 0.1739, 0.8501, 0.8331], ["O", 0.5862, 0.4145, 0.3792], ["Ca", 0.9128, 0.5345, 0.7414], ["Ca", 0.5176, 0.9807, 0.4738], ["O", 0.4826, 0.9778, 0.7465], ["O", 0.3119, 0.301, 0.4777], ["O", 0.6975, 0.8564, 0.5617], ["Ca", 0.9561, 0.7612, 0.2983], ["Ca", 0.4606, 0.7518, 0.3851], ["Ca", 0.4341, 0.9277, 0.2964], ["O", 0.0469, 0.3872, 0.8383], ["O", 0.9268, 0.7431, 0.7392], ["Ca", 0.9066, 0.5361, 0.5648], ["O", 0.1028, 0.4154, 0.3031], ["Ca", 0.6867, 0.6529, 0.3806], ["Ca", 0.0007, 0.1716, 0.824], ["Ca", 0.2041, 0.0686, 0.8336], ["Ca", 0.789, 0.9134, 0.3033], ["O", 0.4741, 0.9688, 0.5634], ["O", 0.8796, 0.5303, 0.8306], ["Ca", 0.1214, 0.4229, 0.3925], ["Ca", 0.7375, 0.8715, 0.6494], ["Ca", 0.6846, 0.6478, 0.5619], ["O", 0.9301, 0.5576, 0.3012], ["Ca", 0.0738, 0.2047, 0.4784], ["O", 0.5708, 0.2153, 0.8406], ["O", 0.5356, 0.1918, 0.4742], ["Ca", 0.5533, 0.7227, 0.2406], ["Ca", 0.4546, 0.5718, 0.8264], ["H", 0.2881, 0.9253, 0.2084], ["H", 0.7104, 0.035, 0.2629], ["H", 0.7956, 0.4579, 0.229], ["H", 0.3956, 0.4201, 0.2124], ["H", 0.3771, 0.6911, 0.8747], ["H", 0.0405, 0.0635, 0.9063], ["H", 0.5076, 0.463, 0.9149], ["H", 0.5178, 0.2197, 0.8686]]}, "definitions": "The barrier for holes is the channel's valence edge less the insulator's, and that for electrons is the insulator's conduction edge less the channel's. By our own rule, the glass's valence edge passes over one filled level for every 20 anions, which in oxides usually puts it 0.2 to 0.7 eV under the highest, and with nitrogen can put it further. Its conduction edge passes over up to as many empty levels that are spread over fewer than ten atoms.", "notes_on_the_results": {"caveats": ["Half or more of this design's stacks partly crystallised, so its mean barriers aren't those of a wholly amorphous insulator."]}, "run_times": ["r²SCAN and HSE06 on the channel in our DFT code, 2 runs (3 to 12 atoms): 24 to 45 s each on 16 vCPUs (AMD EPYC, Intel Xeon).", "melt, quench and vibrations of the glass with PET-MAD, 6 runs (112 atoms): 1,870 to 2,284 s each on 4 vCPUs (AMD EPYC).", "r²SCAN relaxation of the glass in our DFT code, 6 runs (112 atoms): 133 to 741 s each on 16 vCPUs (AMD EPYC).", "levels of the glass in our DFT code, once with HSE06 and twice with dielectric-dependent PBE0, 6 runs (112 atoms): 326 to 710 s each on 16 vCPUs (AMD EPYC, Intel Xeon).", "melt and quench of the film with PET-MAD, 16 runs (144 atoms): 1,936 to 2,620 s each on 4 vCPUs (AMD EPYC).", "relaxation of the sheet on the film with PET-MAD and D3, 16 runs (180 atoms): 167 to 619 s each on 4 vCPUs (AMD EPYC, Intel Xeon).", "r²SCAN+rVV10 relaxation of the stack in our DFT code, 16 runs (180 atoms): 101 to 288 s each on 16 vCPUs (AMD EPYC, Intel Xeon)."]}